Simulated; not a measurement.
{"material": "amorphous Zr₄₆Y₂₂Hf₂₁Si₁₁ oxide", "family": "amorphous high-κ oxides", "design": {"base": "Zr", "second": "Hf", "second_percent": 21, "third": "Y", "third_percent": 22, "fourth": "Si", "fourth_percent": 11, "nitrogen": 0}, "nominal_atomic_percent": {"Hf": 7.27, "O": 65.4, "Si": 3.81, "Y": 7.61, "Zr": 15.92}, "method": "One cell of this glass, which learned potentials quenched from the melt and DFT then relaxed. One cell's values scatter about the glass's. Springs kept the hot anions from pairing. So fast a quench leaves more disorder than a real glass has, and the composition may really crystallise or unmix. VASP then calculated the cells in r²SCAN+rVV10 at one k-point, without spin. A cell counts as relaxed if no force is over 0.15 eV/Å. A learned potential proposes how the ions follow a strain or a field, and directions in which it slides are pinned. That can leave one cell's modulus a fifth too high. The moduli are Voigt's averages, an upper bound. Neighbours are counted within 1.32 times the cation's usual distance to its three nearest anions, and their means are over the cations. The mean bond length averages each kind of bond's median. The formation energy is from the elements' crystals and molecules, whose runs had their own cutoff and k-meshes, with no correction. The electrons' responses are plain r²SCAN's. The spectrum is of independent electrons on a finer mesh, with the empty bands raised by HSE06's shift. Tauc's line is fitted where α is 30,000 to 200,000 per cm, and no gap is given where it ends well below the cells' lowest transitions. The index is at 633 nm, from ε∞ in a finite field, with that spectrum's dispersion.", "check_against_measurements": {"summary": "Against measurements on dense films and bulk glasses of oxides and oxynitrides, this method's mean error, and its root-mean-square error in a change, were: density 1% low and 5% (45 cases); Young's modulus 18% low and 21% (29 cases); index 1% high and 3% (34 cases); dielectric constant κ 3% low and 37% (76 cases); Tauc gap 13% low and 23% (31 cases, and 1 with no value). Over amorphous materials of all sorts, they were 1% high and 2% for 50 bond lengths, and 1% high and 13% for 53 coordination numbers. No formation energy or thermal conductivity was compared.", "properties": {"density": {"bar": "met", "least_change_taken_as_resolved": "12%"}, "Young's modulus": {"bar": "missed, with an error in a change of 21% (23% among films), against a bar of 11% and 64% for predicting no change", "least_change_taken_as_resolved": "26%"}, "refractive index": {"bar": "missed, with an error in a change of 4.1% among films, against a bar of 3.5% and 19% for predicting no change", "least_change_taken_as_resolved": "7%"}, "dielectric constant κ": {"bar": "missed, with an error in a change of 37% (45% among films), against a bar of 15% and 90% for predicting no change", "least_change_taken_as_resolved": "57%"}, "Tauc gap": {"bar": "missed, with an error in a change of 23%, against a bar of 9% and 39% for predicting no change", "least_change_taken_as_resolved": "26%"}, "mean bond length": {"bar": "missed, with an error in a change of 2.7% among films, against a bar of 2% and 22% for predicting no change", "least_change_taken_as_resolved": "4%"}, "mean coordination number": {"bar": "missed, with an error in a change of 13% (15% among films), against a bar of 10% and 69% for predicting no change", "least_change_taken_as_resolved": "17%"}}}, "known_limit": "In the comparison with measurements, five of nine films with much La or Zr had a calculated κ of 1.6 to 1.8 times the measured one, though two of LaLuO₃ had a third too little. So a rise in κ that comes from adding either may not be real.", "atoms_in_the_cell": {"Hf": 7, "O": 66, "Si": 4, "Y": 8, "Zr": 16}, "density_g_per_cm3": 5.957, "youngs_modulus_gpa": 138.495, "mean_coordination": 6.4, "mean_bond_length_angstrom": 2.142, "formation_energy_ev_per_atom": -3.657, "static_dielectric_constant": 18.884, "refractive_index": 2.061, "tauc_gap_ev": 5.25, "bulk_modulus_gpa": 114.371, "shear_modulus_gpa": 53.342, "electronic_dielectric_constant": 4.121, "hse06_gap_between_levels_at_gamma_ev": 4.972, "failures": [], "structure_from_the_learned_potential": {"cubic_cell_side_angstrom": 10.872, "positions_angstrom": {"Hf": [[7.255, 2.327, 8.178], [9.668, 6.894, 9.892], [6.695, 1.351, 1.997], [0.84, 8.115, 7.49], [0.779, 6.294, 4.743], [9.464, 1.922, 3.205], [2.822, 0.774, 6.806]], "O": [[9.57, 1.286, 8.344], [9.068, 3.219, 6.984], [10.069, 3.145, 4.761], [7.749, 4.809, 5.281], [1.219, 1.968, 7.62], [2.132, 9.7, 6.393], [6.595, 0.187, 0.3], [1.822, 4.533, 4.887], [6.357, 4.023, 8.01], [1.007, 9.828, 1.198], [2.469, 7.655, 0.123], [7.547, 10.525, 7.974], [9.701, 0.409, 4.634], [5.832, 7.167, 2.563], [0.44, 9.431, 9.06], [4.425, 5.916, 5.295], [0.301, 1.38, 2.189], [10.793, 8.092, 5.557], [7.906, 8.655, 1.878], [4.078, 5.937, 7.981], [1.979, 7.878, 3.919], [1.331, 1.109, 5.321], [9.727, 0.308, 10.538], [4.247, 0.527, 5.28], [3.267, 6.24, 2.156], [2.302, 3.266, 2.133], [7.748, 9.359, 5.688], [8.414, 2.702, 9.979], [2.116, 4.371, 8.223], [5.077, 9.836, 7.588], [2.417, 0.864, 0.461], [8.602, 8.898, 10.129], [10.503, 7.756, 0.685], [0.578, 6.614, 8.932], [4.623, 5.773, 10.499], [6.4, 3.111, 1.002], [4.662, 3.499, 3.476], [4.745, 8.792, 4.86], [8.099, 7.486, 3.992], [3.07, 0.854, 8.853], [3.886, 2.935, 10.362], [3.735, 8.864, 2.308], [6.428, 10.651, 3.724], [9.966, 5.162, 10.856], [0.228, 2.577, 10.3], [4.44, 9.872, 10.44], [6.396, 7.044, 7.217], [7.876, 5.875, 1.779], [10.313, 9.26, 3.138], [7.85, 5.79, 9.76], [8.564, 0.312, 2.199], [2.021, 4.667, 10.756], [10.501, 10.389, 6.734], [1.989, 6.691, 6.404], [3.664, 2.854, 6.227], [2.703, 8.128, 8.503], [10.055, 5.568, 5.861], [9.505, 7.905, 7.902], [2.334, 0.176, 3.174], [5.819, 1.277, 9.051], [7.5, 2.344, 3.612], [6.018, 7.903, 9.747], [6.738, 1.664, 6.309], [0.495, 6.036, 2.724], [4.716, 0.961, 1.98], [9.32, 3.298, 1.742]], "Si": [[1.538, 0.44, 1.757], [7.466, 7.2, 2.534], [9.761, 1.799, 9.903], [9.183, 4.206, 5.692]], "Y": [[4.204, 7.908, 6.893], [8.27, 7.151, 6.154], [6.06, 3.413, 5.037], [0.493, 4.149, 1.357], [2.75, 2.562, 4.03], [2.281, 9.761, 10.043], [4.085, 4.21, 1.343], [4.681, 7.746, 0.619]], "Zr": [[6.024, 5.923, 8.838], [1.457, 7.653, 1.892], [2.082, 2.789, 9.439], [0.597, 9.93, 4.838], [10.49, 1.614, 6.468], [3.092, 4.772, 6.47], [4.35, 10.361, 3.459], [2.564, 6.097, 9.447], [9.454, 9.995, 8.522], [6.343, 9.837, 9.472], [4.574, 1.094, 10.654], [8.112, 4.366, 0.502], [9.63, 9.592, 0.997], [4.106, 7.142, 3.741], [6.202, 10.594, 6.131], [8.342, 9.681, 3.8]]}}, "structure_relaxed_by_dft": {"cubic_cell_side_angstrom": 10.855, "positions_angstrom": {"Hf": [[7.249, 2.317, 8.154], [9.649, 6.877, 9.875], [6.676, 1.334, 2.012], [0.842, 8.116, 7.475], [0.778, 6.287, 4.737], [9.441, 1.921, 3.207], [2.84, 0.781, 6.802]], "O": [[9.566, 1.277, 8.323], [9.051, 3.211, 6.987], [10.065, 3.135, 4.761], [7.75, 4.807, 5.276], [1.225, 1.953, 7.614], [2.147, 9.672, 6.389], [6.599, 0.185, 0.306], [1.817, 4.521, 4.869], [6.349, 4.014, 7.988], [0.997, 9.834, 1.178], [2.459, 7.648, 0.125], [7.533, 10.534, 7.951], [9.703, 0.398, 4.626], [5.815, 7.144, 2.561], [0.438, 9.421, 9.048], [4.442, 5.869, 5.279], [0.297, 1.4, 2.191], [10.77, 8.075, 5.546], [7.886, 8.639, 1.873], [4.065, 5.93, 7.964], [1.973, 7.884, 3.935], [1.351, 1.092, 5.317], [9.697, 0.306, 10.52], [4.235, 0.534, 5.25], [3.24, 6.229, 2.16], [2.294, 3.246, 2.129], [7.754, 9.345, 5.688], [8.392, 2.695, 9.952], [2.103, 4.371, 8.211], [5.055, 9.852, 7.566], [2.41, 0.892, 0.454], [8.581, 8.877, 10.106], [10.491, 7.748, 0.669], [0.579, 6.612, 8.921], [4.613, 5.768, 10.485], [6.379, 3.091, 0.992], [4.66, 3.489, 3.457], [4.743, 8.769, 4.849], [8.093, 7.476, 3.99], [3.072, 0.853, 8.847], [3.895, 2.947, 10.323], [3.698, 8.839, 2.3], [6.424, 10.626, 3.721], [9.953, 5.145, 10.831], [0.222, 2.572, 10.288], [4.436, 9.862, 10.435], [6.388, 7.037, 7.2], [7.867, 5.854, 1.787], [10.323, 9.232, 3.12], [7.828, 5.778, 9.749], [8.558, 0.309, 2.202], [2.016, 4.65, 10.745], [10.505, 10.351, 6.724], [1.99, 6.681, 6.392], [3.644, 2.831, 6.24], [2.7, 8.12, 8.495], [10.06, 5.557, 5.869], [9.493, 7.893, 7.89], [2.316, 0.161, 3.165], [5.819, 1.271, 9.044], [7.487, 2.341, 3.613], [5.99, 7.894, 9.713], [6.713, 1.667, 6.29], [0.488, 6.046, 2.724], [4.697, 0.95, 1.984], [9.297, 3.294, 1.744]], "Si": [[1.528, 0.459, 1.745], [7.453, 7.185, 2.535], [9.742, 1.794, 9.881], [9.181, 4.196, 5.696]], "Y": [[4.199, 7.916, 6.89], [8.266, 7.137, 6.149], [6.041, 3.435, 5.039], [0.489, 4.157, 1.374], [2.75, 2.554, 4.026], [2.279, 9.754, 10.021], [4.067, 4.213, 1.336], [4.675, 7.742, 0.618]], "Zr": [[6.002, 5.914, 8.822], [1.453, 7.671, 1.897], [2.072, 2.781, 9.427], [0.636, 9.901, 4.815], [10.482, 1.589, 6.448], [3.076, 4.768, 6.465], [4.33, 10.338, 3.449], [2.552, 6.093, 9.44], [9.435, 9.976, 8.498], [6.329, 9.837, 9.459], [4.568, 1.109, 10.643], [8.089, 4.347, 0.493], [9.606, 9.575, 0.986], [4.096, 7.113, 3.742], [6.198, 10.583, 6.099], [8.353, 9.657, 3.802]]}}, "run_times": ["melt and quench on the learned potential PET-MAD-S 1.6 (with VASP's single points, to correct its pressure), 6 runs (99 to 101 atoms): 5,598 to 6,666 s each on 4 vCPUs (AMD EPYC).", "r²SCAN+rVV10 relaxation in VASP, 6 runs (99 to 101 atoms): 246 to 522 s each on 16 vCPUs (AMD EPYC, Intel Xeon).", "r²SCAN response to a field in VASP, 4 runs (101 atoms): 1,202 to 2,773 s each on 16 vCPUs (AMD EPYC, Intel Xeon).", "r²SCAN+rVV10 force constants in VASP, 4 runs (101 atoms): 478 to 955 s each on 16 vCPUs (AMD EPYC, Intel Xeon).", "r²SCAN+rVV10 elastic constants in VASP, 6 runs (99 to 101 atoms): 704 to 1,336 s each on 16 vCPUs (AMD EPYC, Intel Xeon).", "HSE06 levels in VASP, 4 runs (101 atoms): 219 to 287 s each on 16 vCPUs (AMD EPYC).", "r²SCAN optical spectrum in VASP, 4 runs (101 atoms): 789 to 971 s each on 16 vCPUs (AMD EPYC)."]}